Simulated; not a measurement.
{"material": "amorphous Al₅₆Hf₄₄ oxide", "nominal_atomic_percent": {"Al": 20.59, "Hf": 16.18, "O": 63.24}, "how_its_cells_were_made": "The learned potential PET-MAD-S 1.6 cooled 6 melts of about 99 atoms (starting temperature 3900 to 4400 K) at 86 to 97 K/ps, with its pressure corrected to DFT's, to 45% of their starting temperature, and then to 300 K in a few ps. VASP, in r²SCAN+rVV10 without spin, then relaxed each glass's atoms and volume at 0 K. Springs kept the hot anions from pairing. So fast a quench leaves more disorder than a real glass has, and the composition may really crystallise or unmix.", "cell": "Number 3 of 6. One cell's values scatter about the glass's.", "atoms_in_the_cell": {"Al": 20, "Hf": 16, "O": 62}, "structure": {"method": "A learned potential's quench, last relaxed in r²SCAN+rVV10 by our DFT code.", "cubic_cell_side_angstrom": 10.429, "positions_angstrom": {"Al": [[4.59, 5.35, 3.42], [8.86, 5.42, 1.93], [9.17, 4.84, 5.22], [9.71, 2.97, 7.47], [8.41, 9.31, 9.32], [2.85, 9.1, 9.98], [4.27, 7.42, 6.12], [7.21, 3.3, 3.92], [3.3, 8.85, 2.69], [0.83, 6.86, 0.77], [3.18, 0.88, 1.5], [9.95, 2.88, 2.29], [3.88, 6.45, 0.66], [0.06, 3.21, 10.1], [5.58, 9.57, 0.35], [8.15, 0.98, 6.14], [2.45, 4.1, 1.43], [6.9, 5.84, 6.47], [6.54, 6.78, 1.07], [4.87, 5.75, 8.7]], "Hf": [[6.16, 0.55, 3.39], [8.74, 8.32, 6.29], [5.59, 10.04, 7.75], [6.29, 3.01, 8.23], [1.6, 6.76, 8.09], [6.17, 7.77, 3.7], [0.29, 10.27, 0.45], [3.27, 1.15, 5.63], [1.6, 3.83, 4.63], [0.45, 0.28, 4.12], [8.69, 5.9, 8.94], [1.03, 10.3, 7.48], [5.35, 2.98, 1.38], [2.49, 3.2, 8.15], [8.85, 8.48, 2.41], [1.13, 7.41, 4.94]], "O": [[2.05, 8.86, 8.42], [5.32, 6.52, 7.19], [7.26, 1.69, 4.82], [0.56, 2.1, 8.29], [8.81, 6.02, 6.68], [9.81, 8.39, 4.43], [4.68, 1.38, 4.29], [10.01, 6.8, 2.0], [7.91, 5.89, 0.38], [1.84, 9.9, 5.59], [1.73, 1.78, 4.52], [9.03, 8.99, 0.48], [10.24, 1.78, 0.76], [2.6, 6.96, 6.29], [7.31, 4.46, 5.39], [2.3, 0.35, 0.06], [6.63, 8.54, 1.4], [1.36, 8.48, 0.44], [5.81, 4.13, 3.12], [2.21, 5.93, 1.22], [4.25, 4.63, 0.91], [8.77, 4.21, 3.36], [8.1, 2.19, 7.43], [10.07, 3.45, 5.85], [4.85, 9.22, 3.47], [6.91, 4.98, 8.16], [0.14, 6.47, 9.56], [6.84, 10.03, 9.51], [3.25, 6.51, 9.24], [0.25, 7.99, 6.87], [5.09, 6.59, 2.22], [9.67, 4.14, 1.01], [9.77, 0.22, 6.01], [3.83, 8.42, 0.99], [5.33, 1.48, 7.3], [7.63, 6.66, 2.71], [4.6, 9.13, 6.33], [6.94, 2.13, 2.41], [2.69, 1.05, 7.6], [3.4, 2.54, 1.72], [9.45, 4.02, 8.85], [1.81, 3.57, 10.17], [5.49, 6.61, 10.11], [4.47, 9.54, 9.35], [4.86, 6.56, 4.69], [10.31, 9.84, 2.38], [2.33, 7.71, 3.49], [9.71, 1.68, 3.52], [1.52, 4.82, 7.61], [2.42, 10.37, 2.74], [0.35, 5.6, 4.73], [7.14, 7.38, 5.48], [1.12, 3.57, 2.64], [3.06, 4.69, 3.66], [9.93, 10.15, 8.91], [4.43, 4.01, 8.41], [6.3, 2.73, 10.09], [7.5, 9.42, 3.73], [7.45, 9.9, 6.79], [8.24, 7.85, 8.34], [2.96, 3.14, 6.11], [5.02, 0.57, 1.38]]}}, "density": {"method": "The volume that VASP's r²SCAN+rVV10 gave after the learned potential's quench.", "known_error": "It was 4% from the measured density (root mean square) in 45 oxide glasses and dense films.", "g_per_cm3": 6.42}, "thermal_conductivity": {"method": "Calculated by the harmonic theory of Allen and Feldman, in r²SCAN+rVV10 without spin, by our plane-wave PAW DFT code. That relaxed the cell's atoms again at its volume, to 0.003 eV/Å, and found its force constants by perturbation theory, at 500 eV and Γ. They were interpolated to 4×4×4 wavevectors, with the long-ranged forces of the Born charges. A mode's diffusivity sums its couplings to the others by the heat flux, and we gave that sum's delta function a Gaussian's standard deviation of 1.4 meV, which is four spacings of the lower half of the modes. The modes have Bose–Einstein statistics, and the structure is frozen at every temperature. Anharmonicity, the long free paths of sound waves, any electrons' heat and a film's interfaces are left out.", "known_error": "It usually reads low, and it failed its check on films. For about 55 bulk oxide glasses at room temperature, it gave a median 0.8 of the measured value, and 0.65 to 1.1 for eight in ten. About a quarter of those were measured as diffusivities, which we multiplied by our own heat capacities. For 19 oxide and nitride films the median was 0.8 too, but that range was 0.5 to 1.6, and it predicted the changes between one laboratory's films no better than assuming none. In–Zn and In–Ga–Zn oxides read 0.45 to 0.75, and no oxide of Hf or Zr could be checked. Other temperatures are nearly unchecked, and the cold values can be much lower still, as Si₃N₄'s was at 100 K.", "at_300_k_w_per_m_k": 0.91, "along_x_y_and_z_at_300_k_w_per_m_k": [0.942, 0.864, 0.922], "by_temperature_w_per_m_k": {"100 K": 0.381, "150 K": 0.566, "200 K": 0.714, "250 K": 0.826, "300 K": 0.91, "400 K": 1.02, "500 K": 1.08, "600 K": 1.12}}, "dielectric_response": {"method": "Perturbation theory in r²SCAN+rVV10 by our DFT code, on a shifted 2×2×2 mesh, with the ions' part from the harmonic modes at Γ. One soft mode can dominate that part in a cell.", "known_error": "These weren't themselves checked against measurements. In 356 oxide cells both constants were a median 2% above those of a method in VASP, whose static constant erred by about 25% against measured oxides. That one was 1.6 to 1.8 times too high for five of nine films with much La or Zr, and only 0.4 to 0.6 of the four highest measured constants, those of Nb₂O₅, SrTa₂O₆, LaLuO₃ and a bismuth borate.", "electronic_dielectric_constant": 3.55, "static_dielectric_constant": 15.9, "mean_born_charges_e": {"Al": 2.95, "Hf": 4.68, "O": -2.16}}, "run_times": ["r²SCAN+rVV10 relaxation, perturbation theory with a field and Allen–Feldman sums in our DFT code (98 atoms): 509 s on 16 vCPUs (AMD EPYC)."]}